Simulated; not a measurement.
{"formula": "CeUCu2As2O2", "space_group": "P4mm", "property": "band gap", "method": {"name": "HSE06, without phonons or spin–orbit coupling", "program": "our DFT code", "known_error": "In our tests HSE06 left no gap in two magnets that are measured to have one of about 1 eV or more."}, "notes": ["The calculation keeps the crystal's symmetry, so it could miss a gap that needs orbitals or charges to order, or atoms to pair.", "The remaining notes are on the crystal's structure and ground state.", "r²SCAN leaves the 4f electron of trivalent Ce at the Fermi level, which can make an insulator a metal. A partly filled 4f shell has several states in r²SCAN, and a calculation can end in one that is up to 0.1 eV per atom above the lowest.", "A partly filled 5f shell has several states in r²SCAN, and a calculation can end in one that is up to 0.1 eV per atom above the lowest, with another gap and another ranking of the magnetic orders. In our tests, r²SCAN's volumes for metals with moments on uranium ran from 4% too small to 7% too large.", "DFT can miss strong correlation in the 5f bands of uranium, so the real states at the Fermi level may be quite different.", "r²SCAN can give a metal moments that are too large, or that the real one lacks, and can choose the wrong order."], "caution": "Some of these results are doubtful; see the notes after them.", "structure": {"cell": {"a": 3.917, "c": 8.38}, "sites": [["Ce", "1a", 0, 0, 0], ["U", "1b", 0.5, 0.5, 0.3054], ["Cu", "2c", 0.5, 0, 0.6553], ["As", "1a", 0, 0, 0.4791], ["As", "1b", 0.5, 0.5, 0.8322], ["O", "2c", 0.5, 0, 0.1634]], "relaxed_in": "r²SCAN", "starting_structure": "a calculated one from the Open Quantum Materials Database"}, "values": {"band_gap_eV": 0.0}, "ground_state": {"method": "r²SCAN", "program": "our DFT code", "energy_above_hull_meV_per_atom": 0, "band_gap_eV": 0.0, "band_gap_with_spin_orbit_eV": 0.0, "magnetic_order": "ferromagnetic", "kind_of_order_is_decided_in_this_method": false}, "repeats": [{"of": "relaxation and ground state", "report": ["VASP relaxed CeUCu₂As₂O₂ again in r²SCAN, from our DFT code's structure but with its own starting spins, with VASP's own PAW files and energies of the elements. Our DFT code's values are in brackets.", "It has space group P4mm, with a = 3.892 Å (3.917 Å), c = 8.460 Å (8.380 Å), and no atom shifted by more than 0.034 Å within the cell.", "Formation energy: −1.896 eV per atom (−1.879).", "Volume: 16.01 Å³ per atom (16.07).", "Gap in r²SCAN: 0.00 eV (0.00).", "Net moment: 0.00 μB per formula unit (2.32).", "Largest site moment: 1.75 μB (1.68).", "Magnetism: antiferromagnetic, with no net moment. U spins are parallel out to 7.78 Å, and opposed in all of the U–U pairs at 8.46 Å and in none at 8.70 Å. Ce spins are parallel out to 7.78 Å, and opposed in all of the Ce–Ce pairs at 8.46 Å and in none at 8.70 Å. The spins form (001) layers 2.6 to 5.9 Å apart, two up and two down. The moments within atomic spheres, whose radii are about 0.4 of each atom's shortest bond and so grow with it, are Ce ±0.50, U ±1.75, As1 ±0.04, As2 ±0.03 μB.", "This is the lowest state found from seven collinear starts (two more did not converge). On the structure relaxed from parallel spins, rougher runs with fewer k-points give the states these energies in meV per Ce or U atom, by the share of pairs that are opposed: this order (none of U–U at 3.89 Å, none of Ce–Ce at 3.89 Å, none of Ce–U at 3.78 Å and all at 6.47 Å), −17.8; half of U–U at 3.89 Å, half of Ce–Ce at 3.89 Å, half of Ce–U at 3.78 Å and half at 6.47 Å, −7.3; parallel, 0. With each relaxed and with the full k-points, this state lies 7.1 meV per Ce or U atom below parallel spins. The list leaves out further states, from +7.9 up.", "The gap in HSE06 hasn't been repeated, since VASP can't start from the orbitals that the ground state's state needed."], "run_times": {"this_calculation": ["The learned potential PET-OMat, finite-difference Hessian to precondition DFT's relaxation, 5 runs: from 9 s (16 atoms) to 12 s (8 atoms) on 4 vCPUs (AMD EPYC), summing to 52 s."]}}], "notes_on_the_results": {"notes": ["Neither spin has a gap at the Fermi level in HSE06.", "HSE06's state is the lower of two that were found with the d or f orbitals filled differently, by 156 meV per atom.", "The remaining notes are on the crystal's structure and ground state.", "The ground state's moments on uranium are the spins alone, without the orbital moments that spin–orbit coupling brings. The real moments on uranium, and their order, may be quite different, and in many such metals they vanish.", "The magnetic order is undecided, since the lowest states are too close to rank with confidence."]}, "run_times": {"this_property": ["Our DFT code, HSE06 single point with band energies, 4 runs (8 atoms, 128 k-points, bands at 4 k-points, spin-polarised): 6.4 to 32 min each on 16 vCPUs (Intel Xeon), summing to 73 min.", "Our DFT code, PBEsol+U single point, 3 runs (8 atoms, 18 k-points, spin-polarised): 16 to 24 s each on 4 vCPUs (Intel Xeon), summing to 62 s.", "Our DFT code, PBEsol+U search for the lowest filling of the orbitals (8 atoms, 18 k-points, spin-polarised, light settings): 3.5 min on 4 vCPUs (Intel Xeon).", "Together these used 20 vCPU-hours."]}}